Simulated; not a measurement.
{"formula": "La3MnPd12", "space_group": "P4/mmm", "property": "electric field gradients and quadrupole couplings", "method": {"name": "r²SCAN", "program": "our DFT code", "known_error": "In our tests on 74 crystals, none a known magnet or with a U, 83 quadrupole couplings lay typically 10% from the measured ones, but small ones can be far off, and in four salts with nearly degenerate d orbitals Fe's Mössbauer splittings were mostly 1.6 to 3 times too large."}, "notes": ["The gradients are for atoms at rest. Vzz is the tensor's principal value of largest size. A coupling is the size of eQVzz/h, for the isotope's tabulated quadrupole moment Q (Stone, IAEA, INDC(NDS)-0833, 2021). A site's number counts its element's sites in the structure's order.", "The gradients are those of the magnetic state, whose order, uneven filling of the orbitals or slight distortion can give a site a gradient or an asymmetry that the structure's symmetry forbids. Where it makes a site's atoms differ, the largest is given. An NQR line leaves out the hyperfine field of that order, which would split it.", "The remaining notes are on the crystal's structure and ground state.", "r²SCAN can give a metal moments that are too large, or that the real one lacks, and can choose the wrong order."], "caution": "Some of these results are doubtful; see the notes after them.", "structure": {"cell": {"a": 4.172, "c": 16.229}, "sites": [["La", "1a", 0, 0, 0], ["La", "2g", 0, 0, 0.2621], ["Mn", "1b", 0, 0, 0.5], ["Pd", "1c", 0.5, 0.5, 0], ["Pd", "1d", 0.5, 0.5, 0.5], ["Pd", "2h", 0.5, 0.5, 0.259], ["Pd", "4i", 0, 0.5, 0.1296], ["Pd", "4i", 0, 0.5, 0.3902]], "relaxed_in": "r²SCAN", "starting_structure": "a calculated one from the Alexandria database"}, "values": {"sites": {"La1": {"Vzz_1e21_V_per_m2": null}, "La2": {"Vzz_1e21_V_per_m2": -1.14, "asymmetry": 0.26, "isotope": "139La", "quadrupole_coupling_size_MHz": 5.67, "highest_NQR_line_MHz": 1.21}, "Mn": {"Vzz_1e21_V_per_m2": -0.07, "asymmetry": 0.22, "Vzz_axis": "along c", "isotope": "55Mn", "quadrupole_coupling_size_MHz": 0.522, "highest_NQR_line_MHz": 0.155}, "Pd1": {"Vzz_1e21_V_per_m2": -13.0, "asymmetry": 0.01, "isotope": "105Pd", "quadrupole_coupling_size_MHz": 208, "highest_NQR_line_MHz": 62.4}, "Pd2": {"Vzz_1e21_V_per_m2": -2.66, "asymmetry": 0.08, "isotope": "105Pd", "quadrupole_coupling_size_MHz": 42.4, "highest_NQR_line_MHz": 12.7}, "Pd3": {"Vzz_1e21_V_per_m2": -14.0, "asymmetry": 0.0, "isotope": "105Pd", "quadrupole_coupling_size_MHz": 223, "highest_NQR_line_MHz": 67.0}, "Pd4": {"Vzz_1e21_V_per_m2": -12.7, "asymmetry": 0.11, "isotope": "105Pd", "quadrupole_coupling_size_MHz": 202, "highest_NQR_line_MHz": 60.5}, "Pd5": {"Vzz_1e21_V_per_m2": -9.28, "asymmetry": 0.04, "isotope": "105Pd", "quadrupole_coupling_size_MHz": 148, "highest_NQR_line_MHz": 44.4}}}, "ground_state": {"method": "r²SCAN", "program": "our DFT code", "energy_above_hull_meV_per_atom": 24, "magnetic_order": "antiferromagnetic"}, "notes_on_the_results": {"notes": ["In 10²¹ V/m², Vzz comes out as −0.07 (asymmetry 0.70) at La1. That isn't given as a value, since it changes much with the k-points.", "At Mn, a coarser mesh of k-points changes the gradient by 39%.", "By Löwdin's projections, Mn's d orbitals hold 5.38 electrons, and dxy + dx²−y² − (dxz + dyz)/2 − dz² is +0.02, with z along the axis of Vzz. These counts move charge from anions to cations, so they compare only between sites with like neighbours, and to about 0.03 electron. A positive imbalance makes Vzz more positive, but uneven p orbitals, which aren't counted, often outweigh it.", "The gradient at Pd1, Pd2, Pd3, Pd4 and Pd5 is what is left of large parts that cancel. In our repeats of gradients over 0.3 × 10²¹ V/m² that passed our other checks, our DFT code's and VASP's sizes differed by over a quarter at 3 of 36 sites of Pd and 12 of 55 of Pt.", "At La2, Pd1, Pd2, Pd3, Pd4 and Pd5, a coarser mesh of k-points may change the gradient by up to a quarter, or by 0.04 × 10²¹ V/m² where it is small.", "The remaining notes are on the crystal's structure and ground state.", "A non-collinear magnetic order, of which none was calculated, is likely to be lower."]}, "run_times": {"this_property": ["Our DFT code, r²SCAN single point with electric field gradients, 2 runs (32 atoms, spin-polarised): 73 s (168 k-points) and 91 s (96 k-points) on 16 vCPUs.", "Our DFT code, r²SCAN single point (32 atoms, 144 k-points, spin-polarised): 4.8 min on 16 vCPUs (Intel Xeon).", "Together these used 2.0 vCPU-hours."]}}